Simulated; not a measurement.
{"series": "Core levels of the products of the adsorption of the hydrogen halides on bare CoSi₂(111), ending in a Si–Co–Si trilayer", "what_changes": "the halogen", "about": "These values are gathered from the members' own records, and the series may have further members that aren't given here. A pair of members is compared in the methods that have both. The methods disagree on it if two put it in opposite orders, each by more than any stated margin, and it's otherwise too close to tell if one is within that margin. Signs are counted likewise. A percentage is null where the mean size is within the margin. Agreement between methods doesn't show that they're right.", "quantities": [{"quantity": "shift of the named atom's line from the free molecule's, in eV", "methods_and_checks": ["Plane-wave PAW DFT in VASP 6.6.1, as the difference of total energies with and without a core hole, corrected on a surface for the hole's periodic images. Each functional takes the same structure, which r²SCAN+rVV10 in our DFT code relaxed, mostly from a learned potential's proposal. Each element's binding energies are tied to one measured line, so the functionals' agreement on their size shows little, and it's their changes between members that test them. The runs have a frozen core, and on our test molecules r²SCAN's 2p shifts of Al, Si, P and S were on average 6 to 7% larger than all-electron PySCF's, by up to 0.6 eV, and some metals' were off by as large a share or more. A small shift whose initial- and final-state parts nearly cancel can be off by a larger one. A member with unlike atoms of an element gives the sort that its note names. Unless the quantity names an element, that atom can be of another element from one member to the next, as the one that binds comes first. Outside metals each face has its own zero, its vacuum level, so a change of binding energy between faces includes that of their potentials, and spectra wouldn't show it as it stands. Members can differ in their site and coverage, and their own records have the known errors."], "members": [{"member": "HBr", "note": "3d5/2 of Br, bonded to Si and Co of the surface; counted from free HBr's Br bonded to H; its sort is unchecked against measurements", "r²SCAN": -3.11, "RPBE": -3.26, "PBEsol": -3.11}, {"member": "HI", "note": "3d5/2 of I, bonded to Co and Si of the surface; counted from free HI's I bonded to H; its sort is unchecked against measurements", "r²SCAN": -2.97, "RPBE": -3.11, "PBEsol": -2.95}], "agreement": {"margin": 0.1, "all methods": {"on_each_member's_sign": {"agree": 2, "disagree": 0}, "on_each_pair's_order": {"agree": 1, "disagree": 0}}, "RPBE against r²SCAN": {"on_each_member's_sign": {"agree": 2, "disagree": 0}, "on_each_pair's_order": {"agree": 1, "disagree": 0}, "mean_difference": -0.145, "mean_absolute_difference_as_percent_of_the_mean_size": 4.8, "mean_absolute_difference_in_changes_between_members_as_percent_of_their_mean_size": 7.1}, "PBEsol against r²SCAN": {"on_each_member's_sign": {"agree": 2, "disagree": 0}, "on_each_pair's_order": {"agree": 1, "disagree": 0}, "mean_difference": 0.01, "mean_absolute_difference_as_percent_of_the_mean_size": 0.3, "mean_absolute_difference_in_changes_between_members_as_percent_of_their_mean_size": 14.3}}}, {"quantity": "shift from the substrate's own line, of a surface atom that the species has changed, in eV", "methods_and_checks": ["Plane-wave PAW DFT in VASP 6.6.1, as the difference of total energies with and without a core hole, corrected on a surface for the hole's periodic images. Each functional takes the same structure, which r²SCAN+rVV10 in our DFT code relaxed, mostly from a learned potential's proposal. Each element's binding energies are tied to one measured line, so the functionals' agreement on their size shows little, and it's their changes between members that test them. The runs have a frozen core, and on our test molecules r²SCAN's 2p shifts of Al, Si, P and S were on average 6 to 7% larger than all-electron PySCF's, by up to 0.6 eV, and some metals' were off by as large a share or more. A small shift whose initial- and final-state parts nearly cancel can be off by a larger one. A member with unlike atoms of an element gives the sort that its note names. Unless the quantity names an element, that atom can be of another element from one member to the next, as the one that binds comes first. Outside metals each face has its own zero, its vacuum level, so a change of binding energy between faces includes that of their potentials, and spectra wouldn't show it as it stands. Members can differ in their site and coverage, and their own records have the known errors."], "members": [{"member": "HBr", "note": "2p3/2 of surface Co bonded to 7 Si, and to Br of the species; its sort is unchecked against measurements", "r²SCAN": -0.33, "RPBE": -0.33, "PBEsol": -0.31}, {"member": "HI", "note": "2p3/2 of surface Co bonded to 7 Si, and to I of the species; its sort is unchecked against measurements", "r²SCAN": -0.28, "RPBE": -0.29, "PBEsol": -0.27}], "agreement": {"margin": 0.1, "all methods": {"on_each_member's_sign": {"agree": 2, "disagree": 0}, "on_each_pair's_order": {"agree": 0, "disagree": 0, "too_close_to_tell": 1}}, "RPBE against r²SCAN": {"on_each_member's_sign": {"agree": 2, "disagree": 0}, "on_each_pair's_order": {"agree": 0, "disagree": 0, "too_close_to_tell": 1}, "mean_difference": -0.005, "mean_absolute_difference_as_percent_of_the_mean_size": 1.6, "mean_absolute_difference_in_changes_between_members_as_percent_of_their_mean_size": null}, "PBEsol against r²SCAN": {"on_each_member's_sign": {"agree": 2, "disagree": 0}, "on_each_pair's_order": {"agree": 0, "disagree": 0, "too_close_to_tell": 1}, "mean_difference": 0.015, "mean_absolute_difference_as_percent_of_the_mean_size": 4.9, "mean_absolute_difference_in_changes_between_members_as_percent_of_their_mean_size": null}}}]}